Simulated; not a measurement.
{"material": "amorphous Zn₇₃Al₂₇ oxide", "nominal_atomic_percent": {"Al": 12.65, "O": 53.16, "Zn": 34.19}, "how_its_cells_were_made": "The learned potential PET-MAD-S 1.6 cooled 6 melts of about 98 atoms (starting temperature 3100 to 3600 K) at 68 to 80 K/ps, with its pressure corrected to DFT's, to 45% of their starting temperature, and then to 300 K in a few ps. VASP, in r²SCAN+rVV10 without spin, then relaxed each glass's atoms and volume at 0 K. Springs kept the hot anions from pairing. So fast a quench leaves more disorder than a real glass has, and the composition may really crystallise or unmix.", "cell": "Number 2 of 6. One cell's values scatter about the glass's.", "atoms_in_the_cell": {"Al": 12, "O": 51, "Zn": 33}, "structure": {"method": "A learned potential's quench, last relaxed in r²SCAN+rVV10 by our DFT code.", "cubic_cell_side_angstrom": 10.677, "positions_angstrom": {"Al": [[5.64, 1.44, 3.52], [0.26, 7.49, 6.44], [3.1, 6.44, 6.23], [8.04, 10.43, 7.94], [0.28, 9.65, 8.86], [2.68, 4.7, 8.86], [1.04, 4.22, 3.44], [9.53, 1.15, 10.24], [6.25, 3.76, 1.88], [2.82, 0.46, 2.51], [1.15, 1.93, 8.39], [8.01, 7.63, 5.99]], "O": [[8.05, 9.26, 6.6], [9.64, 5.29, 0.43], [4.68, 4.3, 2.49], [10.44, 5.4, 3.76], [3.75, 9.21, 9.12], [0.21, 8.44, 10.05], [5.66, 9.59, 0.95], [5.44, 2.67, 4.81], [5.95, 3.52, 8.09], [6.7, 6.45, 6.45], [2.2, 3.38, 4.48], [2.54, 3.01, 8.31], [4.31, 0.27, 3.43], [8.49, 3.81, 5.65], [8.86, 3.99, 8.43], [8.1, 7.12, 4.28], [2.62, 9.89, 1.26], [1.58, 0.27, 8.97], [0.39, 1.91, 6.82], [3.72, 5.64, 7.73], [10.31, 0.29, 0.88], [0.01, 2.39, 9.67], [3.72, 8.11, 6.52], [2.52, 1.82, 1.4], [0.64, 7.56, 1.75], [5.78, 9.01, 4.69], [1.3, 5.45, 9.57], [0.03, 8.4, 4.91], [7.25, 0.87, 3.99], [8.11, 7.86, 0.9], [5.9, 6.88, 9.28], [1.42, 6.26, 6.21], [3.97, 5.89, 4.8], [1.38, 0.51, 3.53], [6.52, 4.48, 0.33], [4.65, 1.13, 9.92], [6.86, 9.9, 9.1], [5.92, 2.03, 1.91], [2.07, 4.99, 2.2], [10.51, 3.06, 2.82], [0.75, 8.87, 7.39], [2.49, 0.03, 5.94], [7.9, 1.74, 10.45], [5.31, 0.35, 6.68], [9.52, 10.65, 8.86], [3.78, 4.3, 10.22], [7.67, 4.08, 2.93], [3.61, 6.87, 0.75], [7.82, 1.28, 7.06], [9.35, 6.83, 6.8], [5.56, 7.13, 2.81]], "Zn": [[6.29, 0.76, 0.4], [1.74, 1.82, 5.41], [9.35, 4.3, 1.92], [3.94, 8.71, 0.39], [3.87, 6.12, 2.6], [5.09, 5.75, 0.01], [7.9, 2.61, 4.3], [6.83, 8.42, 10.32], [6.06, 2.2, 6.64], [1.07, 9.89, 4.92], [7.45, 7.25, 2.47], [8.64, 5.26, 4.38], [3.2, 3.61, 1.31], [7.41, 3.45, 9.62], [1.67, 6.25, 0.65], [5.53, 9.16, 2.79], [4.06, 3.95, 4.4], [2.85, 0.6, 10.46], [4.22, 9.96, 5.43], [2.58, 9.58, 7.56], [10.38, 4.36, 9.63], [5.76, 5.42, 7.83], [4.57, 7.72, 8.23], [5.12, 10.52, 8.52], [8.41, 5.2, 7.1], [9.28, 2.55, 7.03], [5.6, 7.02, 4.81], [0.69, 9.34, 1.05], [4.46, 2.81, 9.13], [9.79, 7.18, 0.31], [0.11, 7.22, 3.47], [0.4, 1.49, 2.08], [6.96, 10.42, 5.5]]}}, "density": {"method": "The volume that VASP's r²SCAN+rVV10 gave after the learned potential's quench.", "known_error": "It was 4% from the measured density (root mean square) in 45 oxide glasses and dense films.", "g_per_cm3": 4.5}, "thermal_conductivity": {"method": "Calculated by the harmonic theory of Allen and Feldman, in r²SCAN+rVV10 without spin, by our plane-wave PAW DFT code. That relaxed the cell's atoms again at its volume, to 0.003 eV/Å, and found its force constants by perturbation theory, at 500 eV and Γ. They were interpolated to 4×4×4 wavevectors, with the long-ranged forces of the Born charges. A mode's diffusivity sums its couplings to the others by the heat flux, and we gave that sum's delta function a Gaussian's standard deviation of 1.1 meV, which is four spacings of the lower half of the modes. The modes have Bose–Einstein statistics, and the structure is frozen at every temperature. Anharmonicity, the long free paths of sound waves, any electrons' heat and a film's interfaces are left out.", "known_error": "It usually reads low, and it failed its check on films. For about 55 bulk oxide glasses at room temperature, it gave a median 0.8 of the measured value, and 0.65 to 1.1 for eight in ten. About a quarter of those were measured as diffusivities, which we multiplied by our own heat capacities. For 19 oxide and nitride films the median was 0.8 too, but that range was 0.5 to 1.6, and it predicted the changes between one laboratory's films no better than assuming none. In–Zn and In–Ga–Zn oxides read 0.45 to 0.75, and no oxide of Hf or Zr could be checked. Other temperatures are nearly unchecked, and the cold values can be much lower still, as Si₃N₄'s was at 100 K.", "at_300_k_w_per_m_k": 0.701, "along_x_y_and_z_at_300_k_w_per_m_k": [0.673, 0.723, 0.706], "by_temperature_w_per_m_k": {"100 K": 0.418, "150 K": 0.534, "200 K": 0.611, "250 K": 0.664, "300 K": 0.701, "400 K": 0.747, "500 K": 0.773, "600 K": 0.788}}, "dielectric_response": {"method": "Perturbation theory in r²SCAN+rVV10 by our DFT code, on a shifted 2×2×2 mesh, with the ions' part from the harmonic modes at Γ. One soft mode can dominate that part in a cell.", "known_error": "These weren't themselves checked against measurements. In 356 oxide cells both constants were a median 2% above those of a method in VASP, whose static constant erred by about 25% against measured oxides. That one was 1.6 to 1.8 times too high for five of nine films with much La or Zr, and only 0.4 to 0.6 of the four highest measured constants, those of Nb₂O₅, SrTa₂O₆, LaLuO₃ and a bismuth borate.", "electronic_dielectric_constant": 3.44, "static_dielectric_constant": 11.9, "mean_born_charges_e": {"Al": 2.62, "O": -1.91, "Zn": 2.0}}, "run_times": ["r²SCAN+rVV10 relaxation, perturbation theory with a field and Allen–Feldman sums in our DFT code (96 atoms): 456 s on 16 vCPUs (AMD EPYC)."]}